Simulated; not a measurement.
{"formula": "MgCu4Ge2", "space_group": "R-3m", "property": "plasma frequency and Fermi velocity", "method": {"name": "r²SCAN", "program": "The DFT code and BoltzTraP2 26.3.1", "known_error": "In our tests on 28 metals, its plasma frequencies missed the measured ones by 13% in the median and were mostly too high, most of all in the magnets Fe and FeSn, at 1.7 and 2.6 times the measured."}, "notes": ["BoltzTraP2 interpolated the bands from 213 irreducible k-points. The sums over the Fermi surface are at 300 K, without spin–orbit coupling. The plasma frequency is Drude's, unscreened. All electrons are taken to have one mean free path λ, which isn't calculated. Correlations that make electrons heavier are left out."], "values": {"plasma_frequency_eV": 6.04, "rms_fermi_velocity_1e5_m_per_s": 8.11, "resistivity_times_mean_free_path_1e-16_ohm_m2": 11.5, "lowest_plasma_frequency_eV": 4.26, "highest_plasma_frequency_eV": 6.76, "resistivity_times_mean_free_path_along_best_axis_1e-16_ohm_m2": 9.54, "resistivity_times_mean_free_path_along_worst_axis_1e-16_ohm_m2": 19.5}, "structure": {"cell": {"a": 4.092, "c": 21.235}, "sites": [["Mg", "3a", 0, 0, 0], ["Cu", "6c", 0, 0, 0.1396], ["Cu", "6c", 0, 0, 0.4396], ["Ge", "6c", 0, 0, 0.2566]], "relaxed_in": "r²SCAN", "starting_structure": "a calculated one from the Alexandria database"}, "ground_state": {"method": "r²SCAN", "program": "dft", "energy_above_hull_meV_per_atom": 90, "magnetic_order": "none"}, "notes_on_the_results": {"notes": ["The plasma frequency is 6.76 eV in the ab plane and 4.26 along c, with a root mean square of 6.04. On their own k-mesh, these sums have 0.31 states per eV and atom at the Fermi level.", "The resistivity times λ is 9.54 × 10⁻¹⁶ Ω m² in the ab plane and 19.5 along c, with a harmonic mean of 11.5."]}, "run_times": {"this_property": ["r²SCAN single point with band energies, 2 runs (7 atoms, 500 k-points): 19 s (bands at 98 k-points) and 22 s (bands at 213 k-points) on 4 vCPUs (Intel Xeon).", "r²SCAN single point with band energies (7 atoms, 500 k-points, bands at 320 k-points): 14 s on 16 vCPUs (AMD EPYC).", "BoltzTraP2, band interpolation and Boltzmann transport, 2 runs (7 atoms, 6 bands): 10 s (213 irreducible k-points) and 12 s (98 irreducible k-points) on 4 vCPUs (Intel Xeon).", "Together these used 7.9 vCPU-minutes."]}}